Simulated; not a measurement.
{"case": "Sb in place of Si at the interface of NiSi(101) on Si(111)", "method": "The results below are calculated by density functional theory, and not measured. Each follows the name of its functional. The learned potential PET-MAD relaxed 249 starting structures. From its lowest, undistorted sites and displacements of the best, r²SCAN in our DFT code (PAW, 500 eV, Gaussian smearing of 0.1 eV) relaxed 33 to 0.02 eV/Å on a shifted 3×3 k-mesh, and gave the listed sites' values on 6×6. The slab has a dipole correction. Its two ends are held, at the distance that PET-MAD's relaxation or else the clean cell gave, unless r²SCAN's stress across it was over 0.3 GPa and so reset that. HSE06, also in our DFT code, ran on the whole cell at r²SCAN's structures. Its value is its difference from r²SCAN on 4×4, added to r²SCAN's. Taking that on 3×3 instead moves the energies and shifts that are given by up to 0.02 eV. For 5 of HSE06's sites our DFT code warned that a state with a gap or unpaired electrons might lie lower, which wasn't pursued. Band edges are the bulk crystal's in the same functional, placed in the cell by the potential at its atoms. For the lower density, only each region's lowest site, and any undistorted rival of a distorted one, were relaxed again by r²SCAN in a wider cell, with spin where they had it and values on 3×3. The meshes leave a change of under about 0.03 eV between the densities unresolved. A site has spin only where a moment is given. Nothing has spin–orbit coupling.", "check_against_measurements": "This method failed its check against measurements: r²SCAN missed 14 segregation and partition energies at silicides and germanides by 0.46 eV (root mean square), against 0.28 eV for guessing zero, though nearly all of those rest on one study each and about half weren't at equilibrium. Its shifts at the lowest site missed 22 measured changes in the effective barrier, mostly at unknown densities of dopant, by 0.26 eV, against 0.29 eV for guessing no change, and had the right sign for only 11 of the 15 that were 0.1 eV or more. No measurement tested the segregation energy from the semiconductor's interior, which site is lowest, the barriers themselves, or any value in HSE06 or at the lower density.", "numerical_checks": "In 24 cases at contacts, r²SCAN single points in VASP came within 0.08 eV of our DFT code's for one segregation energy each and any shift, and a finer k-mesh moved those by up to 0.04 eV. A longer search found no lower site for that energy but for a form of Se in Si that only a dense sheet can take. A slab thinner by a fifth moved four dopants' energies at one contact by up to 0.07 eV from the semiconductor's interior and 0.13 eV from the metal's.", "limits": "This is one ordered interface at 0 K, with one dopant atom in each cell. It has no steps, dislocations, vacancies, clusters or second phases, which can dominate a real sample, and nothing tests whether so much of the dopant would dissolve.", "interface": "Calculated figures here are r²SCAN's, unless another method is named. NiSi (MnP type, space group Pnma, with a = 5.11, b = 3.35 and c = 5.57 Å before straining) is laid with its (101) face on Si(111), and its [1 0 −1] direction along the semiconductor's [1 0 −1]. The semiconductor has r²SCAN's own lattice, and the contact is strained to fit it, by +1.9% along that direction and −0.4% across it. That leaves it under a mean tension of 2.4 GPa, which a relaxed film lacks. That stress lowers a dopant's energy inside the contact by about 0.08 eV for each 5 Å³ that it adds, and does the opposite for one that shrinks the crystal. This orientation was picked because it fits a small cell, and needn't be the one in which a real film grows. The Si ends in a plane of 4 Si. The next plane has 4 Si, and the one over it 4 Ni and 2 Si. At the interface, 3 Si lie off the contact's own sites, and are counted with it. The bonds from the semiconductor to the contact, up to 1.2 times the sum of the covalent radii, are 4 Si–Si of 2.31 to 2.40 Å. The slab has 29 Å of the semiconductor under 15 Å of the contact. The contact's far face is held on the strained crystal's sites, and is bare. Hydrogen closes every bond of the semiconductor's far face. The learned potential PET-MAD searched over where each crystal ends and how the two lie, with single atoms of Ni and Si added or removed, and r²SCAN relaxed 10 of its lowest structures. The lowest of those was taken. Short anneals with that potential then found no lower arrangement of the same atoms. The search may have missed a lower structure, and kept only abrupt ones, so any mixing or further reaction of the two crystals is left out. The structure wasn't compared with a measured one.", "definitions": "The segregation energy is that of the cell with Sb on the lowest site found at the interface, less that with it on the lowest found in one side's interior, both in place of Si. It is negative where the dopant prefers the interface, which reaches from about 4.6 Å under the boundary to 3.5 Å over it. The boundary is the height at which Si, below, meets NiSi. The energies in sites count from that lowest site at the interface. Every cell is neutral and has one dopant, so in an interior too the dopants form a sheet. Its carriers can pass to the other side, 1 to 2 nm away, so that reference isn't a bulk crystal's at a set Fermi level. The shift is the doped cell's barrier for electrons less the clean cell's, from the electrostatic potential at the deep atoms of each side, so that it includes any band bending in the first 1 to 2 nm. The barrier for holes changes by as much the other way. A barrier lies between the Fermi level and a band edge of bulk Si, and is negative where the Fermi level is in that band. Sb was also tried in place of Ni or as an interstitial, with DFT only where the potential put that near the lowest. Sites that replace different atoms are compared at the chemical potentials that the crystals Si and NiSi set.", "warnings": ["Some of these results are doubtful; see the notes after them."], "dopant_density_in_1e14_per_cm2": 1.95, "segregation_energy_eV": {"from the interior of Si": {"r2SCAN": -0.93, "HSE06": -1.04}, "from the interior of NiSi": {"r2SCAN": -1.26, "HSE06": -1.1}}, "electron_barrier_shift_eV": {"r2SCAN": 0.02, "HSE06": 0.07}, "lowest_site_at_the_interface": {"relaxed_in": "r2SCAN", "place": "the first atomic layer of NiSi", "sort": "in place of Si", "height_over_the_boundary_A": 0.9, "neighbours": "3 Si at 2.56 to 2.73 Å and 2 Ni at 2.59 to 2.64 Å", "replaces_atom": 81, "moved_off_that_site_A": 0.7}, "partition_energy_eV": {"inside NiSi less inside Si": {"r2SCAN": 0.33, "HSE06": 0.07}}, "barriers_eV": {"r2SCAN": {"clean": {"for electrons": 0.39, "for holes": 0.39}, "doped": {"for electrons": 0.41, "for holes": 0.37}}, "HSE06": {"clean": {"for electrons": 0.52, "for holes": 0.64}, "doped": {"for electrons": 0.59, "for holes": 0.57}}}, "at_a_lower_density_in_r2SCAN": {"dopant_density_in_1e14_per_cm2": 0.97, "segregation_energy_eV": {"from the interior of Si": -0.88, "from the interior of NiSi": -1.31}, "electron_barrier_shift_eV": 0.01, "neighbours_at_the_interface": "3 Si at 2.55 to 2.73 Å and 2 Ni at 2.61 to 2.63 Å"}, "sites": [{"relaxed_in": "r2SCAN", "place": "the interior of Si", "sort": "in place of Si", "height_over_the_boundary_A": -14.5, "neighbours": "4 Si at 2.56 to 2.57 Å", "replaces_atom": 36, "counts_as_the_interface": false, "energy_eV": {"r2SCAN": 0.93, "HSE06": 1.04}, "raises_the_upper_ends_levels_against_the_lowers_by_eV": {"r2SCAN": 0.44}}, {"relaxed_in": "r2SCAN", "place": "the sixth atomic layer of Si", "sort": "in place of Si", "height_over_the_boundary_A": -8.2, "neighbours": "4 Si at 2.56 to 2.58 Å", "replaces_atom": 58, "counts_as_the_interface": false, "energy_eV": {"r2SCAN": 0.85}, "raises_the_upper_ends_levels_against_the_lowers_by_eV": {"r2SCAN": 0.38}}, {"relaxed_in": "r2SCAN", "place": "the third atomic layer of Si", "sort": "in place of Si", "height_over_the_boundary_A": -4.2, "neighbours": "4 Si at 2.56 to 2.62 Å", "replaces_atom": 79, "counts_as_the_interface": true, "energy_eV": {"r2SCAN": 0.69, "HSE06": 0.75}, "electron_barrier_shift_eV": {"r2SCAN": -0.37, "HSE06": -0.49}}, {"relaxed_in": "r2SCAN", "place": "the first atomic layer of Si", "sort": "in place of Si", "height_over_the_boundary_A": -0.9, "neighbours": "4 Si at 2.56 to 2.71 Å", "replaces_atom": 85, "largest_move_of_another_atom_A": 0.9, "counts_as_the_interface": true, "energy_eV": {"r2SCAN": 0.41}, "electron_barrier_shift_eV": {"r2SCAN": -0.17}}, {"relaxed_in": "r2SCAN", "place": "the first atomic layer of NiSi", "sort": "in place of Si", "height_over_the_boundary_A": 0.7, "neighbours": "1 Ni at 2.41 Å and 2 Si at 2.51 to 2.59 Å", "replaces_atom": 86, "moved_off_that_site_A": 0.5, "counts_as_the_interface": true, "energy_eV": {"r2SCAN": 0.11}, "electron_barrier_shift_eV": {"r2SCAN": 0.08}}, {"relaxed_in": "r2SCAN", "place": "the first atomic layer of NiSi", "sort": "in place of Si", "height_over_the_boundary_A": 0.9, "neighbours": "2 Ni at 2.49 to 2.50 Å and 2 Si at 2.53 to 2.56 Å", "replaces_atom": 77, "counts_as_the_interface": true, "energy_eV": {"r2SCAN": 0.13}, "electron_barrier_shift_eV": {"r2SCAN": -0.21}}, {"relaxed_in": "r2SCAN", "place": "the first atomic layer of NiSi", "sort": "in place of Si", "height_over_the_boundary_A": 0.9, "neighbours": "2 Ni at 2.46 to 2.53 Å and 2 Si at 2.54 to 2.60 Å", "replaces_atom": 77, "largest_move_of_another_atom_A": 0.7, "counts_as_the_interface": true, "energy_eV": {"r2SCAN": 0.02, "HSE06": 0.05}, "electron_barrier_shift_eV": {"r2SCAN": 0.02, "HSE06": 0.06}}, {"relaxed_in": "r2SCAN", "place": "the first atomic layer of NiSi", "sort": "in place of Si", "height_over_the_boundary_A": 0.9, "neighbours": "3 Si at 2.56 to 2.73 Å and 2 Ni at 2.59 to 2.64 Å", "replaces_atom": 81, "moved_off_that_site_A": 0.7, "counts_as_the_interface": true, "energy_eV": {"r2SCAN": 0.0, "HSE06": 0.0}, "electron_barrier_shift_eV": {"r2SCAN": 0.02, "HSE06": 0.07}}, {"relaxed_in": "r2SCAN", "place": "the first atomic layer of NiSi", "sort": "in place of Si", "height_over_the_boundary_A": 1.0, "neighbours": "3 Si at 2.56 to 2.75 Å and 2 Ni at 2.59 to 2.64 Å", "replaces_atom": 81, "moved_off_that_site_A": 0.7, "counts_as_the_interface": true, "energy_eV": {"r2SCAN": 0.03}, "electron_barrier_shift_eV": {"r2SCAN": 0.02}}, {"relaxed_in": "r2SCAN", "place": "the interior of NiSi", "sort": "in place of Si", "height_over_the_boundary_A": 7.8, "neighbours": "6 Ni at 2.43 to 2.53 Å and 2 Si at 2.82 Å", "replaces_atom": 99, "counts_as_the_interface": false, "energy_eV": {"r2SCAN": 1.27}}, {"relaxed_in": "r2SCAN", "place": "the interior of NiSi", "sort": "in place of Si", "height_over_the_boundary_A": 8.4, "neighbours": "6 Ni at 2.43 to 2.54 Å and 2 Si at 2.80 Å", "replaces_atom": 117, "counts_as_the_interface": false, "energy_eV": {"r2SCAN": 1.26, "HSE06": 1.1}}], "change_in_an_electrons_potential_energy": {"about": "In r²SCAN, with the dopant on that lowest site: the median over the other atoms in slices of 4 Å, against the deep atoms of Si.", "height_over_the_boundary_A": [-30, -27, -23, -18, -14, -10, -6, -2, 2, 6, 10, 14, 16], "eV": [0.0, 0.0, 0.0, 0.0, 0.0, 0.0, 0.0, 0.0, 0.06, -0.02, -0.03, -0.02, -0.02]}, "structures": {"about": "Cartesian positions in Å, both relaxed in r²SCAN. The doped one has the lowest site at the interface, and began from PET-MAD's relaxed structure. Atoms count from 1.", "cell": [[0.0, 6.6678, 0.0], [-7.6993, 0.0, 0.0], [0.0, 0.0, 60.8106]], "boundary_z": 38.18, "held_atoms": [1, 2, 8, 9, 15, 16, 22, 23, 29, 30, 31, 32, 126, 127, 128, 129, 130, 131, 132, 133, 145, 146, 147, 148, 149, 150, 151, 152], "clean": ["Si -5.764 3.333 7.995", "Si -3.839 4.444 8.755", "Si -3.841 4.445 11.110", "Si -1.916 5.556 11.897", "Si -1.918 5.556 14.254", "Si -7.692 6.667 15.041", "Si -7.694 6.668 17.399", "Si -7.689 6.666 7.995", "Si -5.764 1.110 8.755", "Si -5.766 1.111 11.110", "Si -3.841 2.222 11.897", "Si -3.843 2.222 14.254", "Si -1.918 3.333 15.040", "Si -1.919 3.334 17.398", "Si -1.914 3.333 7.995", "Si -7.689 4.444 8.755", "Si -7.691 4.445 11.110", "Si -5.766 5.556 11.897", "Si -5.767 5.556 14.254", "Si -3.843 6.667 15.041", "Si -3.844 6.668 17.399", "Si -3.839 6.666 7.995", "Si -1.914 1.110 8.755", "Si -1.916 1.111 11.110", "Si -7.691 2.222 11.897", "Si -7.692 2.222 14.254", "Si -5.768 3.333 15.040", "Si -5.769 3.334 17.398", "H -5.764 3.333 6.500", "H -7.689 6.666 6.500", "H -1.914 3.333 6.500", "H -3.839 6.666 6.500", "Si -5.769 1.111 18.185", "Si -5.771 1.112 20.543", "Si -3.846 2.223 21.330", "Si -3.848 2.224 23.688", "Si -1.924 3.335 24.477", "Si -1.927 3.335 26.836", "Si -7.701 4.447 27.620", "Si -7.705 4.447 29.979", "Si -5.787 5.563 30.772", "Si -7.694 4.445 18.184", "Si -7.695 4.445 20.542", "Si -5.770 5.556 21.327", "Si -5.771 5.556 23.684", "Si -3.848 6.668 24.470", "Si -3.850 6.668 26.827", "Si -1.921 1.106 27.607", "Si -1.919 1.102 29.961", "Si -7.706 2.220 30.753", "Si -1.919 1.111 18.186", "Si -1.921 1.112 20.544", "Si -7.696 2.223 21.331", "Si -7.697 2.224 23.690", "Si -5.772 3.335 24.477", "Si -5.774 3.337 26.837", "Si -3.850 4.451 27.625", "Si -3.853 4.455 29.987", "Si -1.925 5.557 30.784", "Si -3.844 4.445 18.184", "Si -3.845 4.445 20.541", "Si -1.921 5.556 21.329", "Si -1.922 5.557 23.686", "Si -7.695 6.667 24.469", "Si -7.695 6.666 26.825", "Si -5.773 1.112 27.617", "Si -5.773 1.114 29.975", "Si -3.835 2.222 30.738", "Si -5.798 5.563 33.134", "Si -3.870 0.010 33.894", "Si -3.900 0.019 36.244", "Si -2.466 1.166 39.442", "Si -7.708 2.221 33.108", "Si -5.756 3.308 33.832", "Si -5.720 3.309 36.163", "Si -3.847 4.466 37.010", "Si -4.459 4.518 39.267", "Si -1.931 5.559 33.153", "Si -0.018 0.022 33.955", "Si -0.022 0.046 36.338", "Si -5.736 1.171 39.537", "Si -3.822 2.220 33.085", "Si -1.918 3.331 33.937", "Si -1.917 3.329 36.315", "Si -7.625 4.435 36.931", "Si -6.796 4.504 39.088", "Ni -0.251 4.511 40.892", "Ni -4.119 6.390 40.586", "Ni -2.935 6.154 42.953", "Ni -6.649 4.504 42.990", "Si -1.287 4.507 42.937", "Si -6.411 6.209 41.332", "Si -1.841 6.068 40.905", "Si -4.433 4.504 42.044", "Ni -4.482 4.506 44.382", "Ni -0.663 6.203 44.421", "Si -2.921 6.168 45.222", "Si -6.087 6.167 44.586", "Si -0.969 4.506 45.960", "Ni -0.275 1.161 40.704", "Ni -4.120 2.625 40.572", "Ni -2.932 2.857 42.950", "Ni -6.735 1.175 43.041", "Si -1.319 1.171 42.796", "Si -6.422 2.802 41.316", "Si -1.830 2.938 40.898", "Si -4.513 1.179 42.290", "Ni -4.459 1.173 44.488", "Ni -0.663 2.810 44.419", "Si -2.919 2.846 45.221", "Si -6.087 2.845 44.589", "Si -0.984 1.173 45.986", "Si -5.783 1.142 37.133", "Si -2.011 1.109 37.122", "Ni -7.106 6.168 46.731", "Ni -3.223 4.506 46.779", "Si -5.490 4.506 46.557", "Ni -0.964 4.506 48.223", "Ni -4.854 6.166 48.154", "Ni -3.620 6.172 50.486", "Ni -7.413 4.506 50.539", "Si -1.994 4.506 50.356", "Si -7.100 6.171 48.990", "Si -2.577 6.169 48.375", "Si -5.177 4.506 49.728", "Ni -5.131 4.506 51.980", "Ni -1.325 6.173 51.924", "Ni -0.077 6.173 54.255", "Ni -3.883 4.506 54.311", "Si -6.162 4.506 54.104", "Si -3.571 6.173 52.748", "Si -6.744 6.173 52.130", "Si -1.636 4.506 53.486", "Ni -7.107 2.845 46.732", "Ni -3.230 1.173 46.799", "Si -5.508 1.172 46.588", "Ni -0.968 1.173 48.227", "Ni -4.854 2.846 48.154", "Ni -3.620 2.840 50.486", "Ni -7.413 1.172 50.532", "Si -1.996 1.172 50.365", "Si -7.100 2.842 48.990", "Si -2.577 2.843 48.376", "Si -5.171 1.172 49.724", "Ni -5.131 1.172 51.980", "Ni -1.325 2.839 51.924", "Ni -0.077 2.839 54.255", "Ni -3.883 1.172 54.311", "Si -6.162 1.172 54.104", "Si -3.571 2.839 52.748", "Si -6.744 2.839 52.130", "Si -1.636 1.172 53.486"], "doped": ["Si -5.764 3.333 7.789", "Si -3.839 4.444 8.548", "Si -3.846 4.449 10.903", "Si -1.922 5.560 11.690", "Si -1.928 5.564 14.047", "Si -7.703 6.676 14.834", "Si -7.708 6.680 17.191", "Si -7.689 6.666 7.788", "Si -5.764 1.110 8.548", "Si -5.771 1.115 10.903", "Si -3.847 2.227 11.690", "Si -3.852 2.231 14.047", "Si -1.928 3.342 14.833", "Si -1.934 3.346 17.191", "Si -1.914 3.333 7.789", "Si -7.689 4.444 8.548", "Si -7.696 4.449 10.903", "Si -5.772 5.560 11.690", "Si -5.777 5.564 14.047", "Si -3.853 6.676 14.834", "Si -3.859 6.680 17.192", "Si -3.839 6.666 7.788", "Si -1.914 1.110 8.548", "Si -1.921 1.115 10.903", "Si -7.696 2.227 11.690", "Si -7.702 2.231 14.047", "Si -5.778 3.342 14.833", "Si -5.784 3.346 17.191", "H -5.764 3.333 6.294", "H -7.689 6.666 6.293", "H -1.914 3.333 6.294", "H -3.839 6.666 6.293", "Si -5.785 1.124 17.978", "Si -5.790 1.129 20.336", "Si -3.866 2.239 21.122", "Si -3.872 2.244 23.480", "Si -1.949 3.355 24.270", "Si -1.956 3.359 26.629", "Si -7.729 4.471 27.411", "Si -7.736 4.474 29.769", "Si -5.822 5.604 30.558", "Si -7.709 4.457 17.977", "Si -7.715 4.462 20.335", "Si -5.791 5.573 21.119", "Si -5.796 5.577 23.476", "Si -3.874 6.688 24.265", "Si -3.880 6.693 26.623", "Si -1.952 1.131 27.403", "Si -1.954 1.130 29.757", "Si -7.744 2.251 30.555", "Si -1.935 1.124 17.978", "Si -1.941 1.128 20.336", "Si -7.716 2.240 21.123", "Si -7.723 2.244 23.481", "Si -5.798 3.356 24.265", "Si -5.804 3.361 26.622", "Si -3.883 4.473 27.416", "Si -3.893 4.478 29.776", "Si -1.963 5.577 30.559", "Si -3.859 4.457 17.977", "Si -3.865 4.461 20.335", "Si -1.941 5.573 21.122", "Si -1.947 5.577 23.481", "Si -7.720 6.688 24.264", "Si -7.724 6.692 26.620", "Si -5.804 1.141 27.410", "Si -5.809 1.152 29.768", "Si -3.868 2.248 30.543", "Si -5.839 5.621 32.917", "Si -3.888 0.031 33.694", "Si -3.874 -0.005 36.054", "Si -2.521 1.159 39.411", "Si -7.754 2.259 32.914", "Si -5.795 3.374 33.596", "Si -5.772 3.394 35.913", "Si -3.900 4.466 36.906", "Si -4.533 4.572 39.197", "Si -1.975 5.570 32.920", "Si -0.087 0.048 33.729", "Si -0.129 0.039 36.110", "Sb -6.116 1.669 39.099", "Si -3.858 2.251 32.896", "Si -1.962 3.360 33.766", "Si -1.959 3.357 36.162", "Si -7.671 4.464 36.798", "Si -6.873 4.223 38.965", "Ni -0.240 4.526 40.886", "Ni -4.089 6.321 40.607", "Ni -2.935 6.140 42.987", "Ni -6.679 4.565 43.035", "Si -1.294 4.503 42.926", "Si -6.375 6.193 41.298", "Si -1.874 6.036 40.902", "Si -4.438 4.502 42.040", "Ni -4.484 4.494 44.387", "Ni -0.670 6.198 44.423", "Si -2.920 6.161 45.236", "Si -6.076 6.176 44.616", "Si -0.962 4.499 45.965", "Ni -0.360 1.092 40.718", "Ni -4.148 2.651 40.558", "Ni -2.939 2.854 42.946", "Ni -6.754 1.124 43.043", "Si -1.350 1.162 42.812", "Si -6.477 2.836 41.544", "Si -1.839 2.939 40.866", "Si -4.510 1.151 42.255", "Ni -4.455 1.176 44.475", "Ni -0.659 2.807 44.417", "Si -2.921 2.846 45.217", "Si -6.089 2.834 44.581", "Si -0.981 1.174 45.984", "Si -5.825 1.149 36.608", "Si -2.054 1.148 37.029", "Ni -7.107 6.168 46.735", "Ni -3.218 4.502 46.789", "Si -5.488 4.503 46.557", "Ni -0.956 4.505 48.228", "Ni -4.849 6.165 48.158", "Ni -3.617 6.173 50.485", "Ni -7.409 4.505 50.541", "Si -1.991 4.506 50.362", "Si -7.098 6.173 48.995", "Si -2.572 6.168 48.378", "Si -5.174 4.505 49.730", "Ni -5.131 4.506 51.980", "Ni -1.325 6.173 51.924", "Ni -0.077 6.173 54.255", "Ni -3.883 4.506 54.311", "Si -6.162 4.506 54.104", "Si -3.571 6.173 52.748", "Si -6.744 6.173 52.130", "Si -1.636 4.506 53.486", "Ni -7.105 2.841 46.733", "Ni -3.224 1.172 46.800", "Si -5.501 1.171 46.588", "Ni -0.966 1.172 48.227", "Ni -4.853 2.844 48.154", "Ni -3.619 2.839 50.486", "Ni -7.412 1.172 50.536", "Si -1.994 1.172 50.366", "Si -7.097 2.838 48.993", "Si -2.573 2.842 48.382", "Si -5.169 1.171 49.727", "Ni -5.131 1.172 51.980", "Ni -1.325 2.839 51.924", "Ni -0.077 2.839 54.255", "Ni -3.883 1.172 54.311", "Si -6.162 1.172 54.104", "Si -3.571 2.839 52.748", "Si -6.744 2.839 52.130", "Si -1.636 1.172 53.486"]}, "notes_on_the_results": {"warnings": ["On some of the other sites r²SCAN's Fermi level reaches a band edge, which limits their shifts."]}, "run_times": ["r²SCAN relaxation in our DFT code, 48 runs (152 to 304 atoms): 200 to 658 s each on 16 vCPUs (AMD EPYC, Intel Xeon).", "search of the dopant's sites with the learned potential PET-MAD (152 atoms): 649 s on 16 vCPUs (AMD EPYC).", "r²SCAN single point in our DFT code, 33 runs (2 to 304 atoms): 3 to 827 s each on 16 vCPUs (AMD EPYC, Intel Xeon).", "HSE06 single point in our DFT code, 12 runs (152 atoms): 269 to 590 s each on 32 vCPUs (AMD EPYC).", "r²SCAN band edges of a bulk crystal in our DFT code, 2 runs (2 atoms): 5 s each on 16 vCPUs (AMD EPYC).", "HSE06 band edges of a bulk crystal in our DFT code (2 atoms): 7 s on 16 vCPUs (AMD EPYC)."]}